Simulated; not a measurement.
{"formula": "RbCeZn2Br8", "space_group": "R-3", "property": "magnetic ground state among collinear orders", "method": {"name": "r²SCAN+U (U = 1 eV on Ce)", "program": "dft", "known_error": "On oxides and halides of Ce and uranium we have tested it on only two measured magnets, which are too few to give its error."}, "notes": ["The moments are spins alone, and a site's is that within a sphere whose radius is about 0.4 of its atom's shortest bond.", "In our tests on UO₂, CeO₂ and CeF₃, the gap in r²SCAN+U was about 1 to 3 eV too narrow (against the measured gaps in Chen and Kaltsoyannis, J. Phys. Chem. C 126, 11426, 2022; Lukens et al., Chemical Science, 2023; and Itoh et al., Journal of Luminescence, 2009)."], "caution": "Some of these results are doubtful; see the notes after them.", "structure": {"cell": {"a": 6.86, "c": 29.91}, "sites": [["Rb", "3a", 0, 0, 0], ["Ce", "3b", 0, 0, 0.5], ["Zn", "6c", 0, 0, 0.2537], ["Br", "6c", 0, 0, 0.3314], ["Br", "18f", 0.0094, 0.3256, 0.8908]], "relaxed_in": "r²SCAN+U (U = 1 eV on Ce)", "starting_structure": "a calculated one from the Alexandria database"}, "values": {"magnetic_order": "ferromagnetic", "kind_of_order_is_decided_in_this_method": false, "net_moment_μB_per_formula_unit": 1.0, "magnetisation_T": 0.029, "site_moments_μB": {"Ce": 1.01}}, "ground_state": {"method": "r²SCAN+U", "program": "dft", "energy_above_hull_meV_per_atom": 46}, "notes_on_the_results": {"notes": ["The lowest orders that were compared lie within 1 meV per magnetic atom of each other, so in this method the crystal would order only below about 10 K, if at all, unless other pairs of spins couple more strongly.", "The magnetic order is undecided, since the lowest states are too close to rank with confidence. One of them has opposed spins and no net moment, and the values are for another.", "This is the lowest state found from five collinear starts. With the full k-points, and relaxed only where that promised a gain, the best other state, in which the share of Ce–Ce pairs that are opposed is none at 6.86 Å and all at 10.73 Å, lies within 0.1 meV per Ce of it.", "The electrons with a U may settle in several states, and this is the lowest that a search found in this cell. The moment on Ce is the spin alone, without the orbital moment, which opposes the spin and is usually larger. A run that starts from free atoms' orbitals, with high parallel spins, ends instead in a metal. That lies 49 meV per atom above the lowest state that a search of the orbitals finds, with both on a starting guess that a learned potential had relaxed and DFT hadn't."]}}